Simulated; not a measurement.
{"about": "The threshold displacement energy is the least kinetic energy that one atom of a crystal has to be given for a defect to be left behind. It decides which ions and electrons damage the crystal in plasma etching, ion implantation and electron microscopy, and it depends strongly on the direction of the kick.", "case": "Al, bonded to 6 O, in Al2O3 (corundum structure), kicked in one direction (about 3° off [1 1 −2 0], 29° from pointing at a bonded neighbour)", "series": ["Displacing Al, bonded to 6 O, in Al2O3 (corundum structure), as the kick's direction (indexed in hexagonal axes) changes", "Displacing an atom A, bonded to 6 X, in crystals A2X3 of the corundum structure, with the kick's direction fixed (about 3° off [1 1 −2 0], 29° from pointing at a bonded neighbour), as the crystal changes"], "method": "Born–Oppenheimer molecular dynamics in r²SCAN, in VASP (plane waves to 400 eV, the PAW files Al_GW, O_GW_new, the Γ point alone, no spin, and Gaussian smearing of 0.1 eV), in a cell of 190 atoms at the lattice constants of r²SCAN. One atom of the relaxed crystal is given the kick, and our own velocity Verlet integrator moves the atoms on VASP's forces. Friction on the half of the atoms that lie farthest from the kick stands in for the rest of the crystal. A trajectory ends once every atom is back on a site of its own element, though not necessarily its first one, or once the damage has stopped changing. What is left is then relaxed, and counts as damage if an atom is still out of place and the cell lies over 0.5 eV above the perfect one. The kick is raised in strides of 20%, or more while no atom gets far, and the first stride that leaves damage is halved. Where an atom first went over 1.8 bonds and came back, at under two thirds of the threshold, the kicks 9.5% on either side are tried too.", "limits": "The nuclei are classical and start at rest, with no thermal or zero-point motion, which would blur the threshold. The electrons stay in their lowest state without spin, so excited states and doping play no part. The cell as a whole is neutral, though a vacancy and an interstitial in it can take opposite charges. Damage counts as lasting if it's still there at the end, however small the barrier to its healing, so much of it may not survive at room temperature. A stronger kick doesn't always leave more damage, and a narrow window of damage can be missed between the kicks that were tried, or below them.", "tests_of_the_method": "The cell's size, the friction and the rules for ending a trajectory were tested without DFT, on 180 thresholds in eight classical models of Si, diamond, SiC, GaN, CdTe, quartz and MgO, against longer runs in cells of about 4,000 atoms with no friction, and with the damage relaxed in both. Of the thresholds for any damage, 60% were the same and 86% within 20%, but 8% differed by over a factor of 1.5, and those for a vacancy and an interstitial did about as well. In the same models a search in steps of 9.5% found a lower window of damage in a tenth of the cases, a median 30% lower. The PAW files' errors at short range are from two free atoms' energy in r²SCAN, in VASP at 400 eV, less that with all electrons, in PySCF. Of 24 relaxed vacancy–interstitial pairs that were drawn at random (in Al2O3, AlN, GaAs, Ge, MgO, Si3N4, SiC, SiGe, SiO2), and run for 0.5 ps at about 250 K, 24 lasted. ", "lab_check": "In oxides this method missed its check against measurements. It sets r²SCAN's least threshold for a vacancy and an interstitial, over 10 to 16 directions, against one study's least threshold for each atom, as measured by irradiation with electrons: Al in Al2O3, 16.4 against 18 eV (−9%, Radiation Effects 74, 181 (1983)); O in Al2O3, 21.6 against 76 eV (−72%, Radiation Effects 74, 181 (1983)); O in MgO, 19.7 against 49 eV (−60%, J. Chem. Phys. 90, 807 (1989)). Other measurements for O in Al2O3 run from 40 to 90 eV. The median error is 60%, against a pass mark of 25%. Of the 3 pairs whose measured values differ by a factor of 1.5 or more, 3 are in the right order, against a mark of 80%, and the error in their log ratios is 81% of those ratios' size, against a mark of 50%. That is 3 of the 6 atoms that were planned, and the rest were left out for their cost and their little use in chips. Our damage may be among any element and has to last only a picosecond or less, whereas a measurement is put down to one element, and sees only defects that last far longer. The cause of the miss isn't known. These lowest pairs were each run for 0.5 ps at about 280 K and at 890 K. That of O in Al2O3 healed in one of its two runs, but the next lowest, at 23.7 eV, lasted, as did the other two.", "crystal_in_r²SCAN": {"name": "Al2O3 (corundum structure)", "axes_in_which_directions_are_indexed_Å": {"a": [4.753, 0.0, 0.0], "b": [-2.376, 4.116, 0.0], "c": [0.0, 0.0, 12.973]}, "volume_per_atom_Å³": 8.46, "masses_Da": {"Al": 26.98, "O": 16.0}, "shortest_distance_between_the_supercell's_images_Å": 12.7, "the_struck_atom's_bonds_Å": {"O": [1.85, 1.85, 1.85, 1.97, 1.97, 1.97]}, "the_struck_atom's_Bader_charge": 2.52, "mean_Bader_charges": {"Al": 2.52, "O": -1.68}}, "direction": {"name": "about 3° off [1 1 −2 0], 29° from pointing at a bonded neighbour", "unit_vector": [0.53, 0.847, 0.039], "atoms_near_its_line": [{"element": "O", "ahead_Å": 0.73, "aside_Å": 1.83}, {"element": "O", "ahead_Å": 0.82, "aside_Å": 1.79}, {"element": "O", "ahead_Å": 1.62, "aside_Å": 0.91}, {"element": "Al", "ahead_Å": 2.44, "aside_Å": 1.34}, {"element": "O", "ahead_Å": 3.34, "aside_Å": 1.2}, {"element": "O", "ahead_Å": 3.84, "aside_Å": 1.58}, {"element": "Al", "ahead_Å": 4.75, "aside_Å": 0.25}]}, "threshold_displacement_energy_in_r²SCAN": {"for_any_lasting_damage": {"eV": 41.0, "between_eV": [39.1, 42.8]}, "for_a_vacancy_and_an_interstitial": {"eV": 41.0, "between_eV": [39.1, 42.8]}, "about": "Each is the middle of the two kicks that it lies between. The second needs an empty site: one that is left over when as many sites as possible are each given an atom of their own, within 0.8 of their shortest bond, or 0.65 for an atom of another element that has a nearer site. The second is usually sought up to three times the first, or 153 eV. The first also counts switched bonds and swapped atoms, if they cost over 0.5 eV. Either counts damage among any of the crystal's elements, and not only the struck one."}, "kicks_tried_in_r²SCAN": [{"kick_eV": 11.9, "outcome": "no damage: the crystal healed", "farthest_move_of_the_struck_atom_Å": 1.11, "most_kinetic_energy_of_another_atom_eV": 2.9, "fs": 94, "steps": 35, "drift_in_energy_as_percent_of_the_kick": 1.3}, {"kick_eV": 17.2, "outcome": "no damage: the crystal healed", "farthest_move_of_the_struck_atom_Å": 1.7, "most_kinetic_energy_of_another_atom_eV": 4.3, "fs": 141, "steps": 54, "drift_in_energy_as_percent_of_the_kick": 2.7}, {"kick_eV": 20.6, "outcome": "no damage: the crystal healed", "farthest_move_of_the_struck_atom_Å": 1.85, "most_kinetic_energy_of_another_atom_eV": 5.2, "fs": 135, "steps": 53, "drift_in_energy_as_percent_of_the_kick": 1.8}, {"kick_eV": 24.8, "outcome": "no damage: the crystal healed", "farthest_move_of_the_struck_atom_Å": 1.98, "most_kinetic_energy_of_another_atom_eV": 6.1, "fs": 128, "steps": 55, "drift_in_energy_as_percent_of_the_kick": 1.1}, {"kick_eV": 29.7, "outcome": "no damage: the crystal healed", "farthest_move_of_the_struck_atom_Å": 2.11, "most_kinetic_energy_of_another_atom_eV": 7.3, "fs": 112, "steps": 57, "drift_in_energy_as_percent_of_the_kick": 0.6}, {"kick_eV": 35.7, "outcome": "no damage: the crystal healed", "farthest_move_of_the_struck_atom_Å": 2.24, "most_kinetic_energy_of_another_atom_eV": 8.6, "fs": 119, "steps": 63, "drift_in_energy_as_percent_of_the_kick": 0.5}, {"kick_eV": 39.1, "outcome": "no damage: the crystal healed", "farthest_move_of_the_struck_atom_Å": 2.36, "most_kinetic_energy_of_another_atom_eV": 9.3, "fs": 220, "steps": 95, "drift_in_energy_as_percent_of_the_kick": 0.2}, {"kick_eV": 42.8, "outcome": "damage (empty sites: 1 Al; atoms between sites or sharing one: 1 Al)", "farthest_move_of_the_struck_atom_Å": 3.03, "most_kinetic_energy_of_another_atom_eV": 9.9, "stored_energy_eV": 6.0, "fs": 270, "steps": 112, "drift_in_energy_as_percent_of_the_kick": 0.3}], "course_of_the_weakest_damaging_kick_in_r²SCAN": {"kick_eV": 42.8, "columns": ["fs", "the struck atom's distance from its site, Å", "its kinetic energy, eV", "the cell's potential energy, eV"], "rows": [[3.22, 0.55, 37.89, 4.76], [5.19, 0.86, 28.99, 11.92], [7.32, 1.14, 21.25, 13.55], [10.71, 1.5, 16.65, 14.24], [16.81, 2.06, 10.15, 21.24], [24.56, 2.36, 1.72, 21.9], [37.33, 2.44, 1.06, 26.1], [54.61, 2.55, 0.52, 27.41], [80.36, 2.66, 0.48, 22.25], [122.11, 3.02, 0.14, 21.19], [181.28, 2.42, 0.1, 18.92], [270.17, 2.84, 0.07, 16.0]], "highest_potential_energy": {"eV": 27.67, "as_percent_of_the_kick": 65, "fs": 31.7, "the_struck_atom's_distance_from_its_site_Å": 2.41}, "most_kinetic_energy_of_another_atom": {"element": "O", "eV": 9.89, "fs": 8.9}, "closest_approaches_Å": {"Al–Al": 1.78, "Al–O": 1.25, "O–O": 1.73}, "error_of_the_PAW_files_for_two_free_atoms_that_close_as_percent_of_the_kick": {"Al–Al": 0.0, "Al–O": 0.0}}, "what_it_leaves_in_r²SCAN": {"kick_eV": 42.8, "the_struck_atom_ends": "between sites, 2.6 Å from its start", "empty_sites": [{"element": "Al", "from_the_struck_atom's_site_Å": 0.0}], "atoms_out_of_place": 1, "those_atoms": [{"atom": "the struck Al (number 0)", "moved_Å": 2.64, "nearest_site": "O", "from_that_site_Å": 1.89, "from_the_nearest_empty_site_or_its_periodic_image_Å": 2.64, "neighbours_Å": [["O", 1.79], ["O", 1.81], ["O", 1.85], ["O", 1.86], ["O", 1.95], ["O", 1.96], ["Al", 2.29], ["Al", 2.31]]}], "atoms_that_took_a_like_atom's_site": 0, "stored_energy_eV": 6.0, "stored_as_percent_of_the_kick": 14}, "energies_by_method": {"about": "Single points in VASP, without spin, on the r²SCAN structures from the kick of 42.8 eV, each less the perfect cell's energy in the same method. They show how far the methods agree on the energies behind the threshold, and aren't thresholds themselves.", "potential_energy_of_its_highest_frame": {"r²SCAN": {"eV": 27.67}, "PBEsol": {"eV": 26.7, "percent_over_r²SCAN": -3.5}, "RPBE": {"eV": 27.59, "percent_over_r²SCAN": -0.3}, "HSE06": {"eV": 27.33, "percent_over_r²SCAN": -1.3}, "with_other_settings": {"r²SCAN on four k-points": {"eV": 27.68, "percent_over_r²SCAN": 0.0}}, "the_methods_agree_on_its_sign": true}, "energy_stored_in_the_relaxed_damage": {"r²SCAN": {"eV": 6.0}, "PBEsol": {"eV": 5.91, "percent_over_r²SCAN": -1.4}, "RPBE": {"eV": 6.06, "percent_over_r²SCAN": 1.1}, "HSE06": {"eV": 5.82, "percent_over_r²SCAN": -2.9}, "with_other_settings": {"r²SCAN on four k-points": {"eV": 6.0, "percent_over_r²SCAN": 0.1}}, "the_methods_agree_on_its_sign": true}, "spin": "In r²SCAN, a start from parallel moments on the atoms around the damage finds no lower state with spin."}, "projectiles_from_r²SCAN's_threshold_for_any_damage": {"about": "The least energy with which each could hand a free atom of this element 41.0 eV, in one head-on collision. These aren't a real ion's thresholds: it loses energy on its way in and pushes on several atoms at once, but in a compound can hand on more by way of another element's atom.", "ions_eV": {"H": 295.0, "He": 91.1, "B": 50.2, "F": 42.3, "Ar": 42.6, "As": 52.7, "Xe": 72.5}, "electron_keV": 370.0}, "structures": {"about": "Lengths are in Å, positions are Cartesian, and atoms are counted from 0.", "primitive_cell": {"symbols": ["Al", "Al", "Al", "Al", "O", "O", "O", "O", "O", "O"], "cell": [[2.3763, 1.3719, 4.3244], [-2.3763, 1.3719, 4.3244], [0.0, -2.7439, 4.3244]], "positions": [[0.0, 0.0, 8.4078], [0.0, 0.0, 4.5653], [0.0, 0.0, 11.0518], [0.0, 0.0, 1.9213], [-0.9205, -1.3719, 5.4054], [0.9205, 1.3719, 7.5676], [1.6484, -0.1112, 5.4054], [-1.6484, 0.1112, 7.5676], [-0.7279, 1.4831, 5.4054], [0.7279, -1.4831, 7.5676]]}, "struck_atom_of_the_primitive_cell": 0, "supercell_in_primitive_vectors": [[2, -3, 0], [-3, 0, 2], [0, 2, -3]], "struck_atom_of_the_supercell": {"number": 0, "starts_at": [-4.752, -2.744, -0.24]}, "supercell_after_the_kick_of_42.8_eV": {"symbols": ["Al", "Al", "Al", "Al", "O", "O", "O", "O", "O", "O", "Al", "Al", "Al", "Al", "O", "O", "O", "O", "O", "O", "Al", "Al", "Al", "Al", "O", "O", "O", "O", "O", "O", "Al", "Al", "Al", "Al", "O", "O", "O", "O", "O", "O", "Al", "Al", "Al", "Al", "O", "O", "O", "O", "O", "O", "Al", "Al", "Al", "Al", "O", "O", "O", "O", "O", "O", "Al", "Al", "Al", "Al", "O", "O", "O", "O", "O", "O", "Al", "Al", "Al", "Al", "O", "O", "O", "O", "O", "O", "Al", "Al", "Al", "Al", "O", "O", "O", "O", "O", "O", "Al", "Al", "Al", "Al", "O", "O", "O", "O", "O", "O", "Al", "Al", "Al", "Al", "O", "O", "O", "O", "O", "O", "Al", "Al", "Al", "Al", "O", "O", "O", "O", "O", "O", "Al", "Al", "Al", "Al", "O", "O", "O", "O", "O", "O", "Al", "Al", "Al", "Al", "O", "O", "O", "O", "O", "O", "Al", "Al", "Al", "Al", "O", "O", "O", "O", "O", "O", "Al", "Al", "Al", "Al", "O", "O", "O", "O", "O", "O", "Al", "Al", "Al", "Al", "O", "O", "O", "O", "O", "O", "Al", "Al", "Al", "Al", "O", "O", "O", "O", "O", "O", "Al", "Al", "Al", "Al", "O", "O", "O", "O", "O", "O"], "cell": [[11.8813, -1.3719, -4.3244], [-7.1288, -9.6036, -4.3244], [-4.7525, 10.9755, -4.3244]], "positions": [[-4.73, -0.11, 0.0], [-4.76, -2.77, -4.07], [-4.74, -2.78, 2.24], [-4.75, -2.77, -6.72], [-5.68, -4.12, -3.24], [-3.84, -1.17, -1.13], [-3.12, -2.83, -3.24], [-6.53, -2.56, -1.13], [-5.52, -1.25, -3.33], [-3.98, -4.35, -1.13], [-4.75, -5.47, 4.08], [-4.76, -5.28, 0.23], [-4.75, -5.49, 6.73], [-4.72, -5.49, -2.36], [-5.67, -6.82, 1.08], [-3.82, -4.12, 3.27], [-3.11, -5.6, 1.09], [-6.42, -5.39, 3.3], [-5.55, -4.02, 1.19], [-4.02, -6.97, 3.26], [-7.18, 1.39, -0.25], [-7.15, 1.39, -4.1], [-7.17, 1.37, 2.43], [-7.15, 1.37, -6.73], [-8.02, 0.0, -3.23], [-6.19, 2.73, -1.07], [-5.47, 1.3, -3.31], [-8.78, 1.49, -1.09], [-7.85, 2.85, -3.23], [-6.25, -0.03, -1.06], [2.38, -6.85, -0.24], [2.38, -6.84, -4.08], [2.39, -6.86, 2.39], [2.4, -6.84, -6.72], [1.46, -8.21, -3.24], [3.29, -5.48, -1.07], [4.01, -6.97, -3.22], [0.73, -6.75, -1.07], [1.63, -5.37, -3.24], [3.11, -8.33, -1.08], [0.0, -2.74, -0.24], [-0.01, -2.74, -4.09], [-0.01, -2.75, 2.4], [0.0, -2.74, -6.73], [-0.92, -4.1, -3.24], [0.92, -1.38, -1.09], [1.64, -2.85, -3.25], [-1.67, -2.63, -1.08], [-0.72, -1.25, -3.24], [0.72, -4.22, -1.08], [0.0, -5.48, 4.09], [-0.02, -5.49, 0.23], [0.01, -5.48, 6.73], [-0.02, -5.47, -2.4], [-0.93, -6.85, 1.08], [0.92, -4.12, 3.24], [1.63, -5.61, 1.08], [-1.63, -5.39, 3.25], [-0.72, -4.01, 1.08], [0.73, -7.0, 3.25], [-2.3, 1.38, -0.25], [-2.35, 1.39, -4.11], [-2.35, 1.41, 2.44], [-2.36, 1.4, -6.73], [-3.27, 0.0, -3.35], [-1.45, 2.75, -1.09], [-0.72, 1.27, -3.25], [-4.03, 1.39, -1.04], [-3.11, 2.83, -3.23], [-1.62, -0.1, -1.08], [-2.37, -1.4, 4.09], [-2.41, -1.51, 0.24], [-2.35, -1.37, 6.73], [-2.37, -1.36, -2.4], [-3.22, -2.73, 1.21], [-1.49, -0.01, 3.23], [-0.74, -1.49, 1.07], [-4.05, -1.27, 3.34], [-3.22, 0.05, 1.07], [-1.61, -2.87, 3.29], [-4.75, 2.77, 4.11], [-4.73, 2.8, 0.25], [-4.77, 2.77, 6.74], [-4.78, 2.78, -2.43], [-5.55, 1.3, 1.06], [-3.83, 4.12, 3.24], [-3.09, 2.62, 1.09], [-6.38, 2.83, 3.22], [-5.48, 4.22, 1.08], [-3.99, 1.28, 3.31], [4.74, -2.76, -0.22], [4.79, -2.87, -4.09], [4.73, -2.77, 2.41], [4.71, -2.81, -6.74], [3.81, -4.13, -3.22], [5.64, -1.31, -0.97], [6.4, -2.65, -3.16], [3.11, -2.63, -1.09], [4.06, -1.27, -3.26], [5.48, -4.19, -1.08], [2.37, 1.37, -0.23], [2.37, 1.38, -4.1], [2.36, 1.37, 2.41], [2.37, 1.41, -6.75], [1.47, 0.0, -3.25], [3.3, 2.72, -1.09], [4.06, 1.24, -3.25], [0.73, 1.48, -1.07], [1.66, 2.85, -3.23], [3.09, -0.11, -1.09], [2.37, -1.38, 4.08], [2.37, -1.38, 0.24], [2.36, -1.35, 6.72], [2.38, -1.38, -2.42], [1.46, -2.75, 1.08], [3.29, -0.01, 3.24], [4.0, -1.49, 1.09], [0.72, -1.26, 3.24], [1.64, 0.1, 1.08], [3.09, -2.85, 3.24], [-0.01, 5.48, -0.22], [0.01, 5.49, -4.08], [0.05, 5.53, 2.46], [-0.01, 5.48, -6.7], [-0.93, 4.11, -3.24], [0.91, 6.84, -1.08], [1.65, 5.37, -3.23], [-1.65, 5.59, -1.09], [-0.74, 6.96, -3.24], [0.73, 4.0, -1.08], [0.04, 2.77, 4.1], [0.02, 2.76, 0.25], [0.01, 2.76, 6.73], [0.01, 2.75, -2.4], [-0.94, 1.36, 1.08], [0.91, 4.13, 3.25], [1.65, 2.63, 1.08], [-1.63, 2.87, 3.25], [-0.73, 4.22, 1.08], [0.71, 1.26, 3.24], [0.01, 0.01, 8.41], [0.0, 0.01, 4.56], [0.02, 0.0, 11.05], [-0.01, -0.02, 1.92], [-0.91, -1.36, 5.41], [0.92, 1.38, 7.56], [1.65, -0.1, 5.4], [-1.63, 0.12, 7.56], [-0.72, 1.49, 5.4], [0.72, -1.47, 7.56], [-2.38, 6.88, 4.08], [-2.39, 6.85, 0.22], [-2.38, 6.86, 6.73], [-2.39, 6.85, -2.41], [-3.3, 5.48, 1.07], [-1.48, 8.29, 3.25], [-0.76, 6.74, 1.04], [-4.02, 6.98, 3.24], [-3.11, 8.35, 1.07], [-1.66, 5.39, 3.24], [7.13, -1.37, 3.91], [7.13, -1.39, 0.42], [7.15, -1.39, 6.36], [7.11, -1.37, -2.02], [6.19, -2.76, 1.13], [8.05, 0.02, 3.21], [8.8, -1.47, 1.12], [5.46, -1.26, 3.21], [6.4, 0.12, 1.12], [7.87, -2.87, 3.21], [4.76, 5.48, -0.22], [4.75, 5.48, -4.08], [4.7, 5.49, 2.43], [4.75, 5.49, -6.71], [3.84, 4.11, -3.23], [5.68, 6.86, -1.08], [6.4, 5.37, -3.23], [3.11, 5.59, -1.08], [4.04, 6.97, -3.23], [5.49, 4.0, -1.09], [4.7, 2.77, 4.07], [4.75, 2.74, 0.24], [4.74, 2.76, 6.72], [4.76, 2.75, -2.4], [3.83, 1.35, 1.05], [5.68, 4.11, 3.24], [6.4, 2.64, 1.08], [3.1, 2.79, 3.22], [4.03, 4.22, 1.04], [5.47, 1.27, 3.24]]}}, "run_times": ["r²SCAN relaxation of the crystal's own cell in VASP (10 atoms): 78 s on 16 vCPUs (AMD EPYC).", "r²SCAN relaxation in VASP (190 atoms): 475 s on 32 vCPUs (AMD EPYC).", "a leg of a r²SCAN trajectory in VASP, 14 runs (190 atoms): 242 to 3,737 s each on 32 vCPUs (AMD EPYC, Intel Xeon).", "r²SCAN relaxation after a trajectory, in VASP (190 atoms): 447 s on 32 vCPUs (Intel Xeon).", "single points in VASP (r²SCAN, PBEsol, RPBE), 3 runs (190 atoms): 118 to 233 s each on 32 vCPUs (AMD EPYC, Intel Xeon).", "single point in VASP (r²SCAN), 4 runs (190 atoms): 251 to 581 s each on 32 vCPUs (AMD EPYC, Intel Xeon).", "single points in VASP (r²SCAN, HSE06), 3 runs (190 atoms): 704 to 787 s each on 32 vCPUs (AMD EPYC, Intel Xeon).", "r²SCAN single point in VASP, with Bader's charges by critic2 (190 atoms): 174 s on 32 vCPUs (AMD EPYC)."]}